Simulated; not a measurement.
{"material": "amorphous Zr₅₄Ca₄₆", "nominal_atomic_percent": {"Ca": 46.0, "Zr": 54.0}, "how_its_cells_were_made": "The learned potential PET-MAD-S 1.6 cooled 6 melts of about 100 atoms (starting temperature 2100 to 2300 K) at 23 to 26 K/ps, with its pressure corrected to DFT's, to 45% of their starting temperature, and then to 300 K in a few ps. VASP, in r²SCAN at one k-point, without spin, then relaxed each glass's atoms and volume at 0 K. So fast a quench leaves more disorder than a real glass has, and the composition may really crystallise or unmix.", "caution": "Some of these results are doubtful; see the notes after them.", "cell": "Number 3 of 6. One cell's values scatter about the glass's.", "atoms_in_the_cell": {"Ca": 46, "Zr": 54}, "structure": {"method": "A learned potential's quench, relaxed in r²SCAN by VASP.", "cubic_cell_side_angstrom": 14.752, "positions_angstrom": {"Ca": [[1.21, 13.28, 13.39], [0.22, 3.99, 3.03], [0.09, 6.0, 6.02], [14.5, 1.72, 0.28], [8.2, 7.17, 3.19], [3.57, 2.34, 3.53], [13.95, 9.87, 13.01], [5.08, 4.34, 12.78], [4.88, 7.12, 10.1], [12.52, 14.44, 12.9], [5.31, 10.63, 8.01], [7.98, 10.62, 10.84], [4.82, 7.94, 1.18], [9.47, 10.7, 7.15], [1.89, 5.4, 9.04], [1.67, 14.11, 2.41], [3.48, 1.44, 14.57], [6.56, 10.37, 4.35], [13.41, 5.51, 14.39], [13.68, 6.22, 10.76], [10.67, 11.8, 14.28], [7.65, 6.92, 13.19], [2.66, 10.94, 4.3], [13.71, 11.72, 1.88], [11.32, 11.8, 10.5], [13.72, 9.85, 5.24], [10.32, 10.53, 3.29], [6.2, 4.33, 1.55], [2.54, 10.64, 0.38], [0.5, 8.02, 2.05], [5.08, 12.87, 1.82], [2.19, 7.37, 12.87], [2.25, 10.08, 10.42], [8.17, 7.13, 9.14], [6.1, 6.93, 6.26], [1.44, 3.61, 12.08], [2.49, 4.96, 0.66], [10.91, 8.19, 0.31], [5.03, 10.21, 12.58], [3.39, 6.18, 4.05], [13.86, 9.3, 8.82], [7.51, 10.34, 0.55], [11.95, 6.45, 3.39], [2.57, 8.4, 7.01], [10.85, 8.25, 11.35], [11.19, 7.27, 6.92]], "Zr": [[9.84, 4.25, 6.76], [0.81, 2.47, 6.07], [8.63, 13.57, 1.94], [12.46, 3.52, 5.15], [9.52, 4.11, 3.9], [14.66, 2.68, 8.88], [10.04, 2.1, 8.8], [10.16, 13.95, 7.49], [0.42, 14.69, 7.91], [3.85, 4.18, 6.66], [9.94, 1.87, 11.7], [8.79, 14.09, 10.34], [11.66, 14.54, 1.89], [6.69, 1.27, 9.18], [13.59, 0.93, 4.03], [5.22, 1.46, 6.44], [5.2, 13.25, 5.29], [8.57, 13.34, 4.92], [7.91, 3.9, 10.57], [4.74, 13.51, 13.18], [6.6, 0.71, 3.7], [2.61, 13.35, 10.3], [7.75, 13.22, 13.25], [8.34, 3.29, 13.72], [2.51, 14.54, 5.68], [8.67, 2.13, 2.0], [6.93, 3.94, 7.63], [9.64, 0.49, 14.46], [3.95, 1.07, 11.12], [12.5, 0.22, 9.61], [8.27, 1.52, 6.26], [14.67, 13.08, 5.27], [11.81, 13.21, 4.78], [6.54, 3.65, 4.79], [9.67, 4.94, 0.92], [12.96, 12.6, 7.64], [11.67, 2.87, 2.21], [12.41, 1.08, 6.86], [1.61, 12.01, 7.51], [10.42, 4.92, 12.41], [12.59, 4.3, 8.06], [5.94, 13.43, 10.67], [12.67, 3.09, 11.02], [14.59, 12.62, 10.13], [10.61, 5.12, 9.62], [0.54, 0.71, 10.95], [4.82, 3.69, 9.55], [11.48, 2.84, 14.03], [2.78, 1.8, 8.41], [10.47, 1.1, 4.33], [4.28, 13.81, 8.05], [6.77, 1.15, 12.27], [7.16, 13.54, 7.53], [6.67, 0.66, 0.45]]}}, "density": {"method": "The volume that VASP's r²SCAN gave after the learned potential's quench.", "known_error": "Against 31 measured amorphous metals it was 3% high on average, and its root-mean-square error in a change was 9%.", "g_per_cm3": 3.5}, "resistivity": {"method": "Calculated by the Kubo–Greenwood formula, in r²SCAN without spin, by our plane-wave PAW DFT code, at 500 eV on a shifted 3×3×3 mesh. The formula's delta function is broadened to a half-width of 0.1 eV at 1/e of its height. The conductivity is averaged over the axes. The structure is VASP's relaxed one, with no thermal motion, so the temperature enters only by the Fermi function. Spin–orbit coupling, localisation beyond the cell, and a real sample's impurities, voids and surfaces are left out.", "known_error": "It narrowly missed our bar on 93 measured amorphous metals with under 40% of Mn, Fe and Co. It was about 10% low on average, and the root-mean-square error of the logarithm was 26% (32% among films), against 53% for one constant. By a split made afterwards, the 71 that are based on transition metals give 21% against 28%, with 83% of clearly different pairs in the right order, where our bar is 85%. All ten that measure over 300 µΩ cm came out at 0.4 to 0.7 of that. Only one of the 93 held nitrogen, and none was a boride or phosphide of an early transition metal.", "at_300_k_microohm_cm": 165.0, "at_other_broadenings_microohm_cm": {"0.05 eV": 160.0, "0.2 eV": 166.0, "0.4 eV": 171.0}, "notes_on_the_results": {"cautions": ["Among the checked alloys that were calculated at 100 to 200 µΩ cm, one constant did as well as this method (22%), so a small difference from another such alloy may not be real."]}}, "density_of_states": {"method": "Our sums over the same levels, in r²SCAN without spin, by our plane-wave PAW DFT code, each broadened by exp(−x²/s²) with s = 0.15 eV, and counting both spins.", "known_error": "It wasn't checked against measurements. A measured Sommerfeld coefficient is larger than the bare one, by the electrons' coupling to vibrations and spins.", "at_the_fermi_level_per_ev_and_atom": 1.2}, "notes_on_the_results": {"caution": ["Some or all of this alloy's cells have partly unmixed, into domains about as wide as a cell. So the values can depend on the cell's size, and needn't be a uniform glass's."]}, "run_times": ["r²SCAN ground state and Kubo–Greenwood sums in our DFT code (100 atoms): 551 s on 16 vCPUs (AMD EPYC)."]}